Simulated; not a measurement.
{"formula": "Ag2NiCr3Se8", "space_group": "R-3m", "property": "surface energy and work function", "of": {"face": "(0 0 0 1)", "termination": "half a plane of Ni, with Ag at 0.75 Å beneath it as cut"}, "method": {"name": "r²SCAN on a slab", "program": "dft", "known_error": "In our r²SCAN tests on four faces of Fe and Ni, work functions were 0.25 to 1.0 eV too low, and Fe's mean surface energy matched measurement; other magnets' are untested."}, "notes": ["The surface stress is rough: in our test on one face of a metal, it went from 0.8 to 1.9 N/m with the mesh and the thickness.", "The moments are sizes, for each element's outermost atoms, however deep those lie. Each is within a sphere whose radius is about 0.4 of its atom's shortest bond, so a change in that bond at the face changes the value by that alone.", "The cut leaves half of one plane on each side, and a face that ends in a whole plane can have very different values.", "The cut breaks 6.2 Ni–Se (2.46 Å) and 4.2 Ag–Se (2.54 Å) bonds per nm², for the two new faces together.", "The slab is bare and stoichiometric. A learned potential (PET-OMat) chose its cut and starting positions, from which r²SCAN relaxed it. A reconstruction may have been missed, and no other thickness was tried.", "The remaining notes are on the crystal's structure and ground state.", "Without a U, r²SCAN can turn an insulating sulfide or selenide with moments into a metal, as r²SCAN did GaV₄S₈ in our tests, though most such metals had no gap in HSE06 either.", "r²SCAN can give a metal moments that are too large, or that the real one lacks, and can choose the wrong order."], "caution": "Some of these results are doubtful; see the notes after them.", "values": {"surface_energy_J_per_m2": 0.62, "work_function_eV": 5.09, "tensile_surface_stress_averaged_over_directions_N_per_m": -0.4, "outer_atoms_move_out_from_slab_middle_A": {"Ni": -1.8}, "moment_within_spheres_of_topmost_atoms_μB": {"Ni": 0.93, "Cr": 2.79}, "their_moment_within_spheres_in_the_crystal_μB": {"Ni": 0.42, "Cr": 2.86}}, "structure": {"cell": {"a": 7.458, "c": 18.546}, "sites": [["Ag", "6c", 0, 0, 0.3737], ["Ni", "3a", 0, 0, 0], ["Cr", "9d", 0.5, 0, 0.5], ["Se", "6c", 0, 0, 0.2365], ["Se", "18h", 0.1456, 0.8544, 0.0853]], "relaxed_in": "r²SCAN", "starting_structure": "a calculated one, made by putting other elements into a structure from the Materials Project or the Crystallography Open Database and relaxing it with the learned potential PET-OMat", "slab": {"atoms": 56, "thickness_A": 12.4, "surface_cell": {"a": 7.46, "b": 12.92, "gamma": 90.0}}}, "ground_state": {"method": "r²SCAN", "program": "dft", "energy_above_hull_meV_per_atom": 15, "magnetic_order": "ferromagnetic", "kind_of_order_is_decided_in_this_method": false}, "notes_on_the_results": {"notes": ["Relaxing forms new Ni–Se bonds of 2.53 Å in place of severed ones.", "It moves Ni atoms by up to 1.8 Å, so the values are of a face that has rearranged, and may no longer end as it was cut.", "The slab was started in the crystal's magnetic order, and no other was tried, but the spins of some Ni atoms near a face turned over.", "Another cut of this face gives 0.58 J/m², as the mean of its two sides.", "The remaining notes are on the crystal's structure and ground state.", "The magnetic order is undecided, since the lowest states are too close to rank with confidence."]}, "run_times": {"this_property": ["The learned potential PET-OMat, first guess at the structure, which DFT may not use (14 atoms): 12 s on 4 vCPUs (AMD EPYC).", "The learned potential PET-OMat, screening and relaxations of candidate slabs, 3 runs (at most 96 atoms): from 99 s (1 face) to 5.5 min (13 faces) on 16 vCPUs, summing to 9.2 min.", "r²SCAN relaxation in a fixed cell, 7 runs (spin-polarised, cell with vacuum): from 63 s (28 atoms, 25 k-points, 5 steps) to 10 min (56 atoms, 15 k-points, 10 steps) on 16 vCPUs (AMD EPYC), summing to 29 min.", "r²SCAN single point, 12 runs (spin-polarised): from 73 s (14 atoms, 704 k-points) to 10 min (56 atoms, 40 k-points, cell with vacuum) on 16 vCPUs, summing to 46 min.", "Together these used 22 vCPU-hours.", "These runs were for 7 cuts of its faces together."]}}